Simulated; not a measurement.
{"formula": "HfTiCr4", "space_group": "F-43m", "property": "Bader charges", "method": {"name": "r²SCAN, with Bader's analysis of the density", "program": "our DFT code", "known_error": "In our tests on over 100 crystals, our DFT code's and VASP's mean charges of an element differed by 0.01 e in the median, and by about 0.3 e at most, in perchlorates, where our DFT code's match a calculation with all the electrons."}, "notes": ["A Bader charge is not an oxidation state: in a salt it's usually smaller, and in an alloy it also counts how the atoms share the space.", "Our own script averages the atoms' charges, and gives any maximum of the density on a bond between two like atoms of a non-metal or metalloid to those atoms.", "Electrons between the atoms, as in an electride, count as an atom's unless the density has a maximum there.", "The values leave out spin–orbit coupling.", "The remaining notes are on the crystal's structure and ground state.", "r²SCAN puts the magnetic metals Cr, Fe and Co too low in energy beside many of their compounds, so one that has been made can seem unstable, most of all where that element is among its competing phases."], "structure": {"cell": {"a": 6.943}, "sites": [["Hf", "4a", 0, 0, 0], ["Ti", "4c", 0.25, 0.25, 0.25], ["Cr", "16e", 0.6248, 0.6248, 0.6248]], "relaxed_in": "r²SCAN", "starting_structure": "a calculated one from the Alexandria database"}, "values": {"mean_charges_e": {"Hf": 1.25, "Ti": 1.28, "Cr": -0.63}, "mean_basin_volumes_Å3": {"Hf": 14.0, "Ti": 10.6, "Cr": 14.8}}, "ground_state": {"method": "r²SCAN", "program": "our DFT code", "energy_above_hull_meV_per_atom": 100, "magnetic_order": "none"}, "run_times": {"this_property": ["Our DFT code, r²SCAN single point with Bader charges (6 atoms, 1,024 k-points): 16 s on 4 vCPUs (AMD EPYC)."]}}